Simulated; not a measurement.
{"formula": "La4SbSeS2", "space_group": "P2/m", "property": "Bader charges", "method": {"name": "r²SCAN+rVV10, with Bader's analysis of the density", "program": "our DFT code", "known_error": "In our tests on over 100 crystals, our DFT code's and VASP's mean charges of an element differed by 0.01 e in the median, and by about 0.3 e at most, in perchlorates, where our DFT code's match a calculation with all the electrons."}, "notes": ["A Bader charge is not an oxidation state: in a salt it's usually smaller, and in an alloy it also counts how the atoms share the space.", "Our own script averages the atoms' charges, and gives any maximum of the density on a bond between two like atoms of a non-metal or metalloid to those atoms.", "Electrons between the atoms, as in an electride, count as an atom's unless the density has a maximum there.", "The values leave out spin–orbit coupling."], "values": {"mean_charges_e": {"La": 1.57, "Sb": -1.66, "Se": -1.45, "S": -1.58}, "mean_basin_volumes_Å3": {"La": 23.4, "Sb": 40.9, "Se": 33.7, "S": 29.0}}, "structure": {"cell": {"a": 7.436, "b": 4.3, "c": 7.498, "beta": 109.41}, "sites": [["La", "2m", 0.2492, 0, 0.7312], ["La", "2n", 0.2635, 0.5, 0.2729], ["Sb", "1a", 0, 0, 0], ["Se", "1e", 0.5, 0.5, 0], ["S", "1f", 0, 0.5, 0.5], ["S", "1g", 0.5, 0, 0.5]], "relaxed_in": "r²SCAN+rVV10", "starting_structure": "a calculated one from the Alexandria database"}, "ground_state": {"method": "r²SCAN+rVV10", "program": "our DFT code", "energy_above_hull_meV_per_atom": 28, "magnetic_order": "none"}, "run_times": {"this_property": ["Our DFT code, r²SCAN+rVV10 single point with Bader charges (8 atoms, 384 k-points): 18 s on 16 vCPUs (AMD EPYC)."]}}